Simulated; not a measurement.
{"formula": "ZnAs2O4", "space_group": "P2_1/c", "property": "refractive index and optical absorption", "method": {"name": "r²SCAN+rVV10 by independent particles, moved to HSE06's gap, without excitons, local fields, phonons or spin–orbit coupling", "program": "dft", "known_error": "In our tests on 54 crystals with direct gaps over 1.2 eV, it missed the refractive index measured below the gap by 3% on average, while Abbe numbers were about a quarter too high, and absorption near the edge was often only half the measured."}, "notes": ["Local fields would lower the index and the absorption most for light polarised perpendicular to its layers. In our tests on four layered semiconductors, that index less the one within the layers was 0.2 to 0.6 too high, so a large birefringence may be half the real one, and a small one many times too small or of the wrong sign.", "Coordinates of k are in the reciprocal axes of the conventional cell.", "The remaining notes are on the crystal's structure and ground state.", "The gap in r²SCAN+rVV10 is typically 20 to 30% too narrow, by our tests."], "values": {"refractive_index_at_long_wavelengths": 1.95, "electronic_permittivity": 3.78, "refractive_index_at_589_nm": 1.99, "refractive_index_at_589_nm_by_polarisation": {"at 21° from c": 1.96, "along b": 1.98, "at 20° from a": 2.03}, "birefringence_at_long_wavelengths": 0.072, "birefringence_at_589_nm": 0.079, "abbe_number": 30, "onset_of_direct_absorption_at_1_per_μm_eV": 5.02, "onset_above_band_gap_eV": 0.17, "onset_of_direct_absorption_at_10_per_μm_eV": 5.26, "direct_absorption_at_589_nm_per_μm": 0, "efficiency_of_an_ideal_solar_cell_0.5_μm_thick_by_direct_absorption_percent": 0.0}, "measured": ["Measured: refractive index 1.88 (leiteite, single crystal, at 589 nm, middle principal value).", "Measured: refractive index 1.87 (leiteite, single crystal, at 589 nm, least principal value).", "Measured: refractive index 1.98 (leiteite, single crystal, at 589 nm, greatest principal value)."], "structure": {"cell": {"a": 4.532, "b": 4.989, "c": 17.471, "beta": 91.06}, "sites": [["Zn", "4e", 0.2452, 0.0121, 0.2487], ["As", "4e", 0.0094, 0.7266, 0.0906], ["As", "4e", 0.4926, 0.7175, 0.9068], ["O", "4e", 0.0093, 0.2347, 0.8091], ["O", "4e", 0.1097, 0.6205, 0.9117], ["O", "4e", 0.3915, 0.6295, 0.0836], ["O", "4e", 0.496, 0.2373, 0.6936]], "relaxed_in": "r²SCAN+rVV10", "starting_structure": "a measured one from the Crystallography Open Database"}, "ground_state": {"method": "r²SCAN+rVV10", "program": "dft", "energy_above_hull_meV_per_atom": 0, "magnetic_order": "none"}, "notes_on_the_results": {"notes": ["Every transition is moved up by 0.91 eV, which makes the least direct gap 5.00 eV, as in HSE06. The band gap in HSE06 is 4.84 eV, and without phonons nothing is absorbed between the two.", "The transition across r²SCAN+rVV10's least direct gap, at a point near k = (0.37, 0.45, −0.18), is weak: its Kane energy 2|p|²/m is 0.43 eV, as a mean over polarisations. The first transition at that point whose mean Kane energy is 1 eV or more lies 0.41 eV higher.", "The polarisations' onsets lie close together: their spread, from where one reaches 1 per μm to where all do, is 0.05 eV.", "Up to 12 eV, the mean ε₂, smoothed, has peaks of 4.2 at 6.3 eV and 3.7 at 11.4 eV.", "The onsets share the error of HSE06's gap. In our tests on crystals other than halides to which it gave 4 to 6 eV, HSE06 missed 14 measured band gaps by 0.4 eV on average, nearly always too narrow, and 28 edges of absorption by as much, either way.", "The remaining notes are on the crystal's structure and ground state.", "An estimate puts this formula's other structure higher. It rests on a stored DFT result in the DFT code's r²SCAN+D4, shifted by a fit to the scale of the DFT code's r²SCAN+rVV10. Only the shift depends on a structure that a learned potential relaxed."]}, "run_times": {"this_property": ["HSE06 single point with band energies (28 atoms, 18 k-points, bands at 2 k-points): 1.7 min on 16 vCPUs (AMD EPYC).", "r²SCAN+rVV10 single point with independent-particle optics, 2 runs (28 atoms, 50 k-points): 23 s (1 k-point for the optics, 49 empty bands) and 6.5 min (85 empty bands) on 16 vCPUs (AMD EPYC).", "Together these used 2.3 vCPU-hours."]}}